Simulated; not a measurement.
{"formula": "Zr2Ag3In3", "space_group": "Pmmm", "property": "relaxed structure and formation energy", "method": {"name": "r²SCAN", "program": "dft", "known_error": "On alloys and other crystals with few anions or none in our tests, it missed measured formation enthalpies by 0.05 eV per atom and volumes by 1.5% on average. Its competing phases and elements may have used any of our builds. Put on one zero, their energies agreed within 0.13 meV per atom in nine of ten, but about one magnetic run in fifty ended in another state."}, "notes": ["A learned potential took the relaxation's first steps, and DFT finished it. No distortion of lower symmetry was looked for, except any that an order of spins or orbitals brings, so the crystal may be unstable against one.", "The hull is built from a list of measured and predicted phases of these elements, in the same method. Most of those were relaxed by a learned potential and then loosely by DFT, which in a few left the potential's cell as it was.", "In our tests the cohesive energies of 22 transition metals missed by 0.4 eV per atom on average, and a compound carries its elements' errors in proportion.", "The states at the Fermi level are averaged over about 0.1 eV.", "A label such as Ag1 counts that element's sites, in the structure's order.", "The formation energy is relative to ω-Zr (lower in r²SCAN than its usual form), fcc Ag and tetragonal In.", "Our list of phases has no other structure of this formula, so none was compared."], "structure": {"cell": {"a": 4.408, "b": 4.481, "c": 8.264}, "sites": [["Zr", "2q", 0, 0, 0.2505], ["Ag", "1e", 0, 0.5, 0], ["Ag", "2t", 0.5, 0.5, 0.2413], ["In", "1b", 0.5, 0, 0], ["In", "1d", 0.5, 0, 0.5], ["In", "1g", 0, 0.5, 0.5]], "relaxed_in": "r²SCAN", "before_relaxation": {"source": "a calculated one from the Alexandria database", "space_group": "Pmmm", "cell": {"a": 4.491, "b": 4.535, "c": 8.187}, "sites": [["Zr", "2q", 0, 0, 0.2503], ["Ag", "1e", 0, 0.5, 0], ["Ag", "2t", 0.5, 0.5, 0.2411], ["In", "1b", 0.5, 0, 0], ["In", "1d", 0.5, 0, 0.5], ["In", "1g", 0, 0.5, 0.5]]}}, "values": {"formation_energy_eV_per_atom": -0.197, "energy_above_hull_meV_per_atom": 70, "cohesive_energy_eV_per_atom": 3.6, "band_gap_eV": 0.0, "states_at_fermi_level_per_eV_per_atom": 0.58, "unenhanced_sommerfeld_coefficient_mJ_per_K2_per_mol_of_atoms": 1.37, "density_g_per_cm3": 8.65, "volume_Å3_per_atom": 20.4, "magnetic_order": "none", "dimensions_of_bonding": 3, "is_polar": false, "nearest_neighbours_Å": {"Ag–Ag": 2.97, "Ag–In": 3.0, "Zr–In": 3.02}, "neighbours": {"Zr": "6 In (4 at 3.02 and 2 at 3.04 Å) and 6 Ag (2 at 3.05 and 4 at 3.14 Å) [cuboctahedron]", "Ag1": "4 Ag at 2.97 Å, 4 Zr at 3.05 Å and 4 In at 3.14 Å [cuboctahedron]", "Ag2": "2 Ag at 2.97 Å, 6 In (2 at 3.00, 2 at 3.07 and 2 at 3.10 Å) and 4 Zr at 3.14 Å [cuboctahedron]", "In1": "8 Ag (4 at 3.00 and 4 at 3.14 Å) and 4 Zr at 3.02 Å [cuboctahedron]", "In2": "4 Zr at 3.02 Å, 4 Ag at 3.10 Å and 4 In at 3.14 Å [cuboctahedron]", "In3": "4 Zr at 3.04 Å, 4 Ag at 3.07 Å and 4 In at 3.14 Å [cuboctahedron]"}, "lowest_mixture_of_other_formulas": [{"formula": "ZrAgIn2", "space_group": "P4/mmm", "share_of_atoms": 0.5, "formation_energy_eV_per_atom": -0.317, "structure_is_from": "Alexandria"}, {"formula": "ZrIn", "space_group": "P4/mmm", "share_of_atoms": 0.25, "formation_energy_eV_per_atom": -0.434, "structure_is_from": "the Materials Project"}, {"formula": "Ag", "share_of_atoms": 0.25}], "energy_above_that_mixture_meV_per_atom": 70}, "notes_on_the_results": {"notes": ["No lower state came from starting with parallel or opposed spins."]}, "run_times": {"relaxation_and_ground_state": ["The learned potential PET-MAD, first guess at the structure, which DFT may not use (8 atoms): 10 s on 4 vCPUs (AMD EPYC).", "r²SCAN single point, 10 runs (8 atoms): from 8 s (216 k-points, light settings) to 23 s (192 k-points, spin-polarised, light settings) on 4 vCPUs (AMD EPYC), summing to 2.2 min.", "r²SCAN single point, 4 runs (16 atoms, spin-polarised, light settings): from 12 s (108 k-points) to 14 s (112 k-points) on 16 vCPUs (AMD EPYC), summing to 52 s.", "r²SCAN relaxation, 2 runs (8 atoms, 5 steps): 9 s (252 k-points) and 13 s (540 k-points) on 16 vCPUs (AMD EPYC).", "r²SCAN single point with band energies (8 atoms, 280 k-points, bands at 264 k-points): 8 s on 16 vCPUs (AMD EPYC).", "Together these used 31 vCPU-minutes."]}}